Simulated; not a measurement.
{"series": "Decomposition of IrCp(L) in the gas", "what_changes": "the ligand L", "about": "These values are gathered from the members' own records, and the series may have further members that aren't given here. A pair of members is compared in the methods that have both. The methods disagree on it if two put it in opposite orders, each by more than any stated margin, and it's otherwise too close to tell if one is within that margin. Signs are counted likewise. A percentage is null where the mean size is within the margin. Agreement between methods doesn't show that they're right.", "quantities": [{"quantity": "log10 of the forward rate per second of the first step of decomposition, or of a ceiling on it, at 300 °C", "methods_and_checks": ["Single points in Gaussian bases in the DFT code, on PBE0-D3(BJ) structures, for the single steps that a search with the learned potential OrbMol-v2 found likeliest. Saddles have transition-state theory's rates, and bonds that break without one a ceiling, from rejoining at every collision. The rates are for 10 Pa of the vapour in 100 Pa of N2, and are forward ones alone, so less is lost where the products rejoin. Surfaces, chains and routes of several steps aren't counted, and can be far faster. Against 5 measured rates of silanes' and aluminium alkyls' eliminations at high pressure, the rates were off by a mean factor of 18.1 in ωB97M-V, 19.8 in PBE0-D3(BJ) and 86.0 in r²SCAN-D4. As free-energy barriers, in ωB97M-V, 8 differences between them of over 0.2 eV (0.68 on average) were 29% off, and 100% had the right sign. So ωB97M-V missed our pass mark (tenfold, with differences under 50% off and 85% right in sign). No transition metal's rate was checked, nor the slowing at low pressure."], "members": [{"member": "Ir(CH2CHCHCH2)Cp", "note": "In ωB97M-V at 300 °C the fastest is Ir(CH2CHCHCH2)Cp → IrCp + CH2CHCHCH2, which has only a ceiling. It's for single molecules, with no oligomer counted. Its own record has doubts.", "ωB97M-V": -20.1, "PBE0-D3(BJ)": -19.2, "r²SCAN-D4": -18.4, "ωB97M(2)": -20.4, "CCSD(T)": -20.2}, {"member": "Ir(cod)Cp", "note": "In ωB97M-V at 300 °C the fastest is Ir(cod)Cp → Ir(cyclo[CH2CH2CHCHCH2CHCHCH])Cp + H, which has only a ceiling. It's for single molecules, with no oligomer counted. Its own record has doubts.", "ωB97M-V": -17.6, "PBE0-D3(BJ)": -16.1, "r²SCAN-D4": -15.3, "ωB97M(2)": -17.7}], "agreement": {"margin": 0.5, "all methods": {"on_each_member's_sign": {"agree": 2, "disagree": 0}, "on_each_pair's_order": {"agree": 1, "disagree": 0}}, "PBE0-D3(BJ) against ωB97M-V": {"on_each_member's_sign": {"agree": 2, "disagree": 0}, "on_each_pair's_order": {"agree": 1, "disagree": 0}, "mean_difference": 1.2, "mean_absolute_difference_as_percent_of_the_mean_size": 6.4, "mean_absolute_difference_in_changes_between_members_as_percent_of_their_mean_size": 24.0}, "r²SCAN-D4 against ωB97M-V": {"on_each_member's_sign": {"agree": 2, "disagree": 0}, "on_each_pair's_order": {"agree": 1, "disagree": 0}, "mean_difference": 2.0, "mean_absolute_difference_as_percent_of_the_mean_size": 10.6, "mean_absolute_difference_in_changes_between_members_as_percent_of_their_mean_size": 24.0}, "ωB97M(2) against ωB97M-V": {"on_each_member's_sign": {"agree": 2, "disagree": 0}, "on_each_pair's_order": {"agree": 1, "disagree": 0}, "mean_difference": -0.2, "mean_absolute_difference_as_percent_of_the_mean_size": 1.1, "mean_absolute_difference_in_changes_between_members_as_percent_of_their_mean_size": 8.0}}}]}